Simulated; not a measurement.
{"formula": "K2Pu2TiS6", "space_group": "C2/m", "property": "relaxed structure and formation energy", "method": {"name": "r²SCAN+rVV10", "program": "dft", "known_error": "On compounds of Pa to Cm in our tests, with or without rVV10, it missed over 50 measured formation enthalpies by 0.07 to 0.08 eV per atom and 147 volumes by 2.2% on average."}, "notes": ["A learned potential took the relaxation's first steps, and DFT finished it. No distortion of lower symmetry was looked for, except any that an order of spins or orbitals brings, so the crystal may be unstable against one.", "The values with spin–orbit coupling rest on a further run, with no atom moved and the spins started along c. All the others leave it out. With Pa to Cm we haven't tested the coupling's effect on the formation energy against measurement, and it can differ much between functionals and between programs.", "The hull is built from a list of measured and predicted phases of these elements, in the same method. Most of those were relaxed by a learned potential and then loosely by DFT, which in a few left the potential's cell as it was.", "In our tests the cohesive energies of 22 transition metals missed by 0.4 eV per atom on average, and a compound carries its elements' errors in proportion.", "In our tests the cohesive energies of Th to Cm missed by up to 1 eV per atom.", "The density takes Pu's mass number as 244.", "A label such as S1 counts that element's sites, in the structure's order.", "Our list of phases has no other structure of this formula, so none was compared.", "A partly filled 5f shell has several states in r²SCAN, and a calculation can end in one that is up to 0.1 eV per atom above the lowest, with another gap and another ranking of the magnetic orders.", "The moments on plutonium are the spins alone, without the orbital moment, which opposes the spin and is usually as large or larger. The real moments on plutonium, and their order, may be quite different, or they may vanish. With five 5f electrons plutonium's real moment is about 1 μB at most, and with six it is zero, so a larger spin here doesn't mean a larger real moment.", "Plutonium has no stable isotope, so this crystal is radioactive.", "Its two gaps alone don't show whether spin–orbit coupling has inverted the bands.", "r²SCAN+rVV10 can give a metal moments that are too large, or that the real one lacks, and can choose the wrong order."], "caution": "Some of these results are doubtful; see the notes after them.", "values": {"formation_energy_eV_per_atom": -1.807, "energy_above_hull_meV_per_atom": 48, "cohesive_energy_eV_per_atom": 4.77, "band_gap_eV": 0.0, "states_at_fermi_level_per_eV_per_atom": 0.02, "unenhanced_sommerfeld_coefficient_mJ_per_K2_per_mol_of_atoms": 0.06, "density_g_per_cm3": 4.6, "volume_Å3_per_atom": 26.45, "magnetic_order": "ferromagnetic", "kind_of_order_is_decided_in_this_method": false, "net_moment_μB_per_formula_unit": 10.0, "formation_energy_with_spin_orbit_eV_per_atom": -1.799, "band_gap_with_spin_orbit_eV": 0.1, "dimensions_of_bonding": 3, "is_polar": false, "nearest_neighbours_Å": {"Ti–S": 2.48, "Pu–S": 2.75, "K–S": 3.14}, "neighbours": {"K": "6 S (2 at 3.14, 2 at 3.16 and 2 at 3.26 Å)", "Pu": "6 S (2 at 2.75, 2 at 2.76 and 2 at 2.78 Å) [PuS₆ octahedron, angles 78 to 97°]", "Ti": "6 S (2 at 2.48 and 4 at 2.50 Å) [TiS₆ octahedron]", "S1": "1 Ti at 2.48 Å, 2 Pu at 2.76 Å and 2 K at 3.14 Å", "S2": "1 Ti at 2.50 Å, 2 Pu at 2.75 and 2.78 Å and 2 K at 3.16 and 3.26 Å"}, "shortest_distances_of_other_pairs_Å": {"Pu–Ti": 3.86, "Pu–Pu": 3.86, "K–K": 3.87}, "lowest_mixture_of_other_formulas": [{"formula": "KPuS2", "space_group": "R-3m", "share_of_atoms": 0.509, "formation_energy_eV_per_atom": -1.972, "structure_is_by_analogy": true}, {"formula": "KTi2S4", "space_group": "Pmmn", "share_of_atoms": 0.318, "formation_energy_eV_per_atom": -1.655, "structure_is_by_analogy": true}, {"formula": "Pu2S3", "space_group": "Pnma", "share_of_atoms": 0.091, "formation_energy_eV_per_atom": -2.157, "structure_is_by_analogy": true}, {"formula": "KPu2S6", "space_group": "Immm", "share_of_atoms": 0.082, "formation_energy_eV_per_atom": -1.563, "structure_is_by_analogy": true}], "energy_above_that_mixture_meV_per_atom": 48}, "structure": {"cell": {"a": 6.858, "b": 11.571, "c": 7.693, "beta": 107.6}, "sites": [["K", "4g", 0, 0.1721, 0], ["Pu", "4h", 0, 0.3333, 0.5], ["Ti", "2c", 0, 0, 0.5], ["S", "4i", 0.232, 0, 0.308], ["S", "8j", 0.2197, 0.1517, 0.695]], "relaxed_in": "r²SCAN+rVV10", "before_relaxation": {"source": "a calculated one from the Alexandria database", "space_group": "C2/m", "cell": {"a": 6.76, "b": 11.57, "c": 7.842, "beta": 106.86}, "sites": [["K", "4g", 0, 0.1696, 0], ["Pu", "4h", 0, 0.3337, 0.5], ["Ti", "2c", 0, 0, 0.5], ["S", "4i", 0.2419, 0, 0.3108], ["S", "8j", 0.2198, 0.1553, 0.6902]]}}, "notes_on_the_results": {"notes": ["The states at the Fermi level are averaged over about 0.1 eV. Its bands overlap so little that this average may be what gives it most of them, so they and the Sommerfeld coefficient are only rough.", "Through its 6 S, Pu shares edges with 3 Pu and 3 Ti. Through its 6 S, Ti shares edges with 6 Pu. That count leaves out K.", "The formation energy is relative to bcc K, distorted δ-Pu (not its usual form, antiferromagnetic in r²SCAN+rVV10, unlike the real metal), ω-Ti (lower in r²SCAN+rVV10 than its usual form) and orthorhombic S₈.", "The magnetic order is undecided, since the lowest states are too close to rank with confidence.", "Any gap is under 0.05 eV, as the valence and conduction bands touch or nearly do. r²SCAN puts the filled 5f levels of plutonium too high and the empty ones too low, which can close a gap, and then makes its magnetic order unreliable.", "Its bands, in r²SCAN+rVV10, touch or overlap only slightly, and that functional can close a real gap."]}, "run_times": {"relaxation_and_ground_state": ["The learned potential PET-OMat, first guess at the structure, which DFT may not use (11 atoms): 11 s on 4 vCPUs (AMD EPYC).", "r²SCAN+rVV10 single point (11 atoms, 32 k-points, spin-polarised): 5.9 min on 4 vCPUs (Intel Xeon).", "r²SCAN+rVV10 single point, 18 runs (spin-polarised): from 29 s (11 atoms, 180 k-points, light settings) to 4.6 min (22 atoms, 180 k-points) on 16 vCPUs (Intel Xeon), summing to 34 min.", "r²SCAN+rVV10 relaxation, 2 runs (spin-polarised): 3.4 min (22 atoms, 30 k-points, 6 steps) and 7.0 min (11 atoms, 180 k-points, 7 steps) on 16 vCPUs (Intel Xeon).", "r²SCAN+rVV10 single point with band energies, 2 runs (11 atoms, 360 k-points, spin-polarised): 2.6 min (bands at 226 k-points) and 2.9 min (bands at 10 k-points) on 16 vCPUs (Intel Xeon).", "r²SCAN+rVV10 single point with density of states (11 atoms, 63 k-points, 504-point k-mesh for the density of states, spin-polarised): 53 s on 16 vCPUs (Intel Xeon).", "r²SCAN+rVV10+SOC single point with density of states (11 atoms, 63 k-points, 504-point k-mesh for the density of states): 11 min on 16 vCPUs (Intel Xeon).", "r²SCAN+rVV10+SOC single point with band energies, 2 runs (11 atoms, 63 k-points): 8.2 min (bands at 16 k-points) and 19 min (with a search for the band edges over many further k-points) on 16 vCPUs (Intel Xeon).", "Together these used 24 vCPU-hours."]}}